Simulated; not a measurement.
{"material": "amorphous Si₈₃Zn₁₇ oxide", "family": "silicate glasses and oxynitrides", "design": {"base": "Si", "second": "Zn", "second_percent": 17, "third": null, "third_percent": 0, "fourth": null, "fourth_percent": 0, "nitrogen": 0}, "nominal_atomic_percent": {"O": 64.66, "Si": 29.33, "Zn": 6.01}, "method": "One cell of this glass, which learned potentials quenched from the melt and DFT then relaxed. One cell's values scatter about the glass's. Springs kept the hot anions from pairing. So fast a quench leaves more disorder than a real glass has, and the composition may really crystallise or unmix. VASP then calculated the cells in r²SCAN+rVV10 at one k-point, without spin. A learned potential proposes how the ions follow a strain or a field, and directions in which it slides are pinned. That can leave one cell's modulus a fifth too high. The moduli are Voigt's averages, an upper bound. Neighbours are counted within 1.32 times the cation's usual distance to its three nearest anions, and their means are over the cations. The mean bond length averages each kind of bond's median. The formation energy is from the elements' crystals and molecules, with no correction. The electrons' responses are plain r²SCAN's. The spectrum is of independent electrons on a finer mesh, with the empty bands raised by HSE06's shift. Tauc's line is fitted where α is 30,000 to 200,000 per cm, and no gap is given where it ends well below the cells' lowest transitions. The index is at 633 nm, from ε∞ in a finite field, with that spectrum's dispersion.", "check_against_measurements": {"summary": "Against measurements on dense films and bulk glasses of oxides and oxynitrides, this method's mean error, and its root-mean-square error in a change, were: density 1% low and 5% (45 cases); Young's modulus 18% low and 21% (29 cases); index 1% high and 3% (34 cases); dielectric constant κ 3% low and 37% (76 cases); Tauc gap 13% low and 23% (31 cases, and 1 with no value). Over amorphous materials of all sorts, they were 1% high and 2% for 50 bond lengths, and 1% high and 13% for 53 coordination numbers. No formation energy or thermal conductivity was compared.", "properties": {"density": {"bar": "met", "least_change_taken_as_resolved": "12%"}, "Young's modulus": {"bar": "missed, with an error in a change of 21% (23% among films), against a bar of 11% and 64% for predicting no change", "least_change_taken_as_resolved": "26%"}, "refractive index": {"bar": "missed, with an error in a change of 4.1% among films, against a bar of 3.5% and 19% for predicting no change", "least_change_taken_as_resolved": "7%"}, "dielectric constant κ": {"bar": "missed, with an error in a change of 37% (45% among films), against a bar of 15% and 90% for predicting no change", "least_change_taken_as_resolved": "45%"}, "Tauc gap": {"bar": "missed, with an error in a change of 23%, against a bar of 9% and 39% for predicting no change", "least_change_taken_as_resolved": "26%"}, "mean bond length": {"bar": "missed, with an error in a change of 2.7% among films, against a bar of 2% and 22% for predicting no change", "least_change_taken_as_resolved": "4%"}, "mean coordination number": {"bar": "missed, with an error in a change of 13% (15% among films), against a bar of 10% and 69% for predicting no change", "least_change_taken_as_resolved": "17%"}}}, "atoms_in_the_cell": {"O": 64, "Si": 29, "Zn": 6}, "density_g_per_cm3": 2.431, "youngs_modulus_gpa": 46.587, "mean_coordination": 3.971, "mean_bond_length_angstrom": 1.677, "formation_energy_ev_per_atom": -2.768, "static_dielectric_constant": 4.753, "refractive_index": 1.484, "tauc_gap_ev": 5.226, "bulk_modulus_gpa": 29.001, "shear_modulus_gpa": 18.903, "electronic_dielectric_constant": 2.175, "hse06_gap_between_levels_at_gamma_ev": 5.187, "failures": [], "structure_from_the_learned_potential": {"cubic_cell_side_angstrom": 11.547, "positions_angstrom": {"O": [[3.919, 6.175, 7.977], [1.313, 10.323, 9.334], [7.918, 8.707, 5.883], [10.772, 3.267, 10.022], [10.143, 9.351, 7.768], [9.344, 1.977, 5.051], [0.622, 10.276, 6.043], [6.577, 0.766, 9.406], [8.105, 2.989, 9.538], [6.191, 5.402, 7.352], [4.116, 4.318, 10.302], [2.963, 1.578, 6.122], [6.161, 7.693, 4.067], [3.728, 7.006, 3.084], [8.663, 7.817, 3.499], [11.42, 4.946, 0.568], [1.862, 5.05, 9.078], [8.066, 5.794, 1.929], [7.256, 3.318, 2.186], [9.811, 7.471, 9.559], [4.518, 6.178, 5.36], [1.861, 2.931, 10.777], [5.192, 7.622, 10.589], [9.941, 2.525, 7.576], [9.302, 0.975, 9.776], [1.57, 0.359, 4.369], [7.975, 9.334, 9.323], [3.391, 1.997, 3.495], [3.79, 9.763, 10.255], [11.032, 2.395, 3.068], [5.284, 1.788, 7.391], [10.365, 7.092, 1.753], [1.323, 6.857, 1.875], [3.307, 8.191, 0.804], [0.404, 0.576, 10.976], [10.584, 11.473, 4.045], [8.827, 1.257, 2.52], [4.114, 3.919, 6.472], [0.648, 9.408, 3.614], [8.069, 8.246, 0.873], [7.771, 1.165, 7.046], [2.246, 1.262, 1.214], [7.832, 6.131, 5.414], [7.512, 1.52, 0.234], [6.055, 10.741, 7.308], [7.298, 6.577, 9.719], [5.944, 4.914, 0.553], [8.827, 5.575, 7.907], [4.156, 3.091, 1.176], [7.901, 3.699, 6.316], [2.667, 7.38, 9.921], [11.453, 5.034, 3.216], [1.763, 3.59, 2.245], [3.367, 5.563, 0.895], [9.478, 3.196, 0.777], [1.457, 7.294, 7.532], [5.711, 5.259, 3.13], [9.288, 5.249, 10.636], [10.372, 9.97, 10.339], [0.957, 9.659, 0.279], [1.295, 3.07, 4.725], [3.405, 11.102, 7.968], [2.957, 0.624, 10.332], [3.01, 2.736, 8.468]], "Si": [[6.385, 0.65, 7.766], [3.728, 8.259, 10.78], [8.821, 6.202, 9.427], [1.812, 1.339, 11.198], [2.286, 1.771, 4.663], [8.281, 2.317, 1.425], [5.06, 6.552, 3.884], [9.942, 1.362, 3.694], [2.66, 3.765, 9.646], [6.782, 4.846, 1.976], [4.672, 5.397, 6.725], [2.953, 6.899, 1.685], [10.256, 4.167, 11.289], [4.409, 4.465, 0.374], [2.354, 6.54, 8.579], [8.712, 7.311, 1.959], [2.926, 2.479, 2.018], [8.724, 2.322, 6.488], [0.305, 10.493, 10.653], [0.413, 10.71, 4.467], [11.498, 5.941, 1.849], [2.894, 10.821, 9.444], [7.772, 1.481, 10.184], [7.75, 5.236, 6.742], [9.585, 9.073, 9.233], [7.664, 7.657, 4.768], [0.561, 3.554, 3.34], [9.654, 2.466, 9.163], [3.885, 2.466, 7.15]], "Zn": [[7.439, 9.521, 7.434], [0.512, 8.992, 1.872], [0.237, 8.687, 7.289], [5.508, 6.111, 9.407], [7.111, 8.257, 10.803], [2.128, 11.024, 6.742]]}}, "structure_relaxed_by_dft": {"cubic_cell_side_angstrom": 11.507, "positions_angstrom": {"O": [[3.885, 6.157, 7.954], [1.3, 10.272, 9.351], [7.918, 8.705, 5.851], [10.742, 3.232, 9.962], [10.075, 9.411, 7.76], [9.321, 1.954, 4.992], [0.643, 10.254, 6.028], [6.529, 0.753, 9.337], [8.075, 2.968, 9.47], [6.164, 5.341, 7.338], [4.104, 4.321, 10.263], [2.904, 1.557, 6.121], [6.165, 7.699, 4.025], [3.722, 7.0, 3.101], [8.68, 7.785, 3.489], [11.387, 4.917, 0.549], [1.831, 5.045, 9.062], [8.087, 5.772, 1.912], [7.244, 3.301, 2.184], [9.789, 7.468, 9.494], [4.541, 6.172, 5.352], [1.851, 2.94, 10.778], [5.177, 7.58, 10.597], [9.917, 2.472, 7.519], [9.252, 0.94, 9.723], [1.571, 0.342, 4.322], [7.928, 9.331, 9.324], [3.403, 2.019, 3.517], [3.793, 9.74, 10.24], [11.011, 2.345, 3.011], [5.246, 1.777, 7.333], [10.376, 7.106, 1.734], [1.332, 6.803, 1.89], [3.293, 8.195, 0.831], [0.388, 0.586, 10.98], [10.55, 11.395, 4.015], [8.795, 1.211, 2.475], [4.058, 3.909, 6.44], [0.647, 9.328, 3.602], [8.067, 8.232, 0.86], [7.724, 1.147, 6.978], [2.256, 1.263, 1.243], [7.78, 6.122, 5.392], [7.453, 1.516, 0.207], [6.031, 10.671, 7.241], [7.278, 6.574, 9.665], [5.965, 4.901, 0.532], [8.804, 5.553, 7.863], [4.171, 3.093, 1.183], [7.893, 3.679, 6.262], [2.656, 7.358, 9.919], [11.366, 4.997, 3.198], [1.773, 3.6, 2.25], [3.393, 5.568, 0.9], [9.44, 3.17, 0.752], [1.419, 7.315, 7.543], [5.719, 5.259, 3.112], [9.271, 5.232, 10.575], [10.323, 9.942, 10.355], [0.92, 9.628, 0.36], [1.26, 3.05, 4.716], [3.402, 11.05, 7.953], [2.933, 0.632, 10.308], [2.982, 2.727, 8.457]], "Si": [[6.34, 0.628, 7.698], [3.719, 8.241, 10.772], [8.801, 6.193, 9.375], [1.802, 1.345, 11.194], [2.263, 1.759, 4.643], [8.242, 2.288, 1.402], [5.066, 6.548, 3.873], [9.913, 1.319, 3.642], [2.636, 3.765, 9.632], [6.79, 4.832, 1.962], [4.645, 5.376, 6.71], [2.955, 6.892, 1.699], [10.224, 4.135, 11.227], [4.421, 4.463, 0.371], [2.325, 6.537, 8.569], [8.709, 7.294, 1.946], [2.943, 2.486, 2.031], [8.698, 2.29, 6.427], [0.298, 10.458, 10.674], [0.423, 10.641, 4.44], [11.47, 5.9, 1.834], [2.881, 10.783, 9.427], [7.722, 1.463, 10.121], [7.719, 5.206, 6.71], [9.54, 9.078, 9.23], [7.658, 7.647, 4.742], [0.545, 3.527, 3.318], [9.623, 2.427, 9.105], [3.842, 2.457, 7.131]], "Zn": [[7.473, 9.504, 7.42], [0.34, 8.837, 1.879], [0.219, 8.723, 7.285], [5.485, 6.089, 9.383], [7.07, 8.238, 10.774], [2.157, 11.056, 6.678]]}}, "run_times": ["melt and quench on the learned potential PET-MAD-S 1.6, 6 runs (99 atoms): 3,262 to 10,519 s each on 4 vCPUs (AMD EPYC, Intel Xeon).", "r²SCAN+rVV10 relaxation in VASP, 6 runs (99 atoms): 401 to 2,779 s each on 16 vCPUs (AMD EPYC, Intel Xeon).", "r²SCAN response to a field in VASP, 4 runs (99 atoms): 768 to 1,170 s each on 16 vCPUs (Intel Xeon).", "r²SCAN response to a field in VASP (again, by damped steps, as the Born charges had missed their sum rule), 2 runs (99 atoms): 854 to 1,179 s each on 16 vCPUs (AMD EPYC).", "r²SCAN+rVV10 force constants in VASP, 4 runs (99 atoms): 790 to 1,232 s each on 16 vCPUs (AMD EPYC, Intel Xeon).", "r²SCAN+rVV10 elastic constants in VASP, 6 runs (99 atoms): 1,498 to 4,752 s each on 16 vCPUs (AMD EPYC, Intel Xeon).", "HSE06 levels in VASP, 4 runs (99 atoms): 138 to 166 s each on 16 vCPUs (AMD EPYC, Intel Xeon).", "r²SCAN optical spectrum in VASP, 4 runs (99 atoms): 443 to 949 s each on 16 vCPUs (AMD EPYC, Intel Xeon)."]}